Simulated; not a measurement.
{"formula": "Ga4SbAs3", "space_group": "P-43m", "property": "point defect", "of": {"defect": "O on Sb's site"}, "method": {"name": "HSE06 supercell at one k-point, with the atoms relaxed from where r²SCAN+rVV10 left them after a search in PBEsol, and corrected for its size, with r²SCAN+rVV10's changes of energy in a larger supercell of 96 atoms", "program": "VASP 6.6.1, with our DFT code for the band gap and the permittivities, our DFT code for the step to the valence-band top and the gap's change on relaxing, and pydefect 0.10.1 for the correction", "known_error": "Twenty donors' levels were 0.13 eV from measured ones on average, but the eight deeper than 0.1 eV were 0.3 off and the worst 1.2; those tests had no larger supercell and no relaxation in the hybrid. Any check of this hybrid's levels against measurement, here or in the notes, used r²SCAN's step from the supercell's highest filled level to the valence-band top. None was repeated with the hybrid's own step, which is used here. That step is calculated in our DFT code, and is taken to be the same in VASP."}, "notes": ["Charges from +1 to −3 were calculated, in a supercell of 48 atoms whose images lie 10.0 Å apart. There, at one mean-value k-point, away from Γ, VASP relaxed 16 defect structures with PBEsol, and then, with r²SCAN+rVV10, the best at each charge that the defect held. A relaxation stops, often at its first step in the second functional, once it is predicted to gain under 4 meV more in the first or 8 meV in the second, and that gain is counted. One that runs out of steps may have up to 50 meV left. The size correction (after Kumagai and Oba) uses a static permittivity of 13.4, from our DFT code's perturbation theory with r²SCAN. That functional gives this crystal a direct gap of only 0.49 eV, so the permittivity is a rough one, from a coarse k-mesh that avoids the points of high symmetry.", "Only the nearest neighbours are listed, so longer bonds may be left out.", "The remaining notes are on the crystal's structure and ground state.", "With spin–orbit coupling a gap in r²SCAN+rVV10 is usually too narrow, so it needn't be nearer the real one than the gap without."], "caution": "The crystal's structure or ground state is in some doubt; see the notes after the results.", "structure": {"cell": {"a": 5.764}, "sites": [["Ga", "4e", 0.2584, 0.2584, 0.2584], ["Sb", "1a", 0, 0, 0], ["As", "3c", 0, 0.5, 0.5]], "relaxed_in": "r²SCAN+rVV10", "starting_structure": "an ordered model of a disordered alloy, made by putting other elements into a structure from the Materials Project or the Crystallography Open Database and relaxing it with the learned potential PET-OMat"}, "values": {"host_band_gap_eV": 0.86, "stable_charges": [1, -1], "transition_levels": [{"charges": "+1/-1", "above_valence_band_eV": 0.68, "below_conduction_band_eV": 0.18}]}, "ground_state": {"method": "r²SCAN+rVV10", "program": "our DFT code", "energy_above_hull_meV_per_atom": 29, "magnetic_order": "none"}, "notes_on_the_results": {"notes": ["VASP then relaxed the perfect cell and five of the defect's structures in HSE06, on the same lattice but without dispersion forces. The perfect cell's atoms moved by up to 0.01 Å, which gained 0.00 eV, and the defect's structures were given the same moves beforehand. The valence-band top is the perfect cell's highest level, moved by HSE06's own step from its k-point to the true top. The gap of 0.86 eV is HSE06's by our DFT code on r²SCAN's structure, plus the 0.03 eV by which relaxing widened it in the crystal's own cell. These values leave out spin–orbit coupling, which narrows the ground state's gap by 0.14 eV. The step from the perfect cell's highest filled level to the valence-band top is 0.74 eV, by two HSE06 runs in our DFT code: the relaxed perfect supercell at its one k-point, and the crystal's own cell on a k-mesh, with its atoms given that part of the supercell's moves which keeps the crystal's symmetry. Having only one k-point shifts that level, usually downwards through the exact exchange, and counting the step from it cancels that error.", "With r²SCAN+rVV10, VASP also relaxed the states that are stable or nearly so in a larger supercell, of 96 atoms whose images lie 14.1 Å apart, and corrected them likewise. That changed their energies by +0.02 eV at +1, −0.14 eV at 0 and −0.09 eV at −1. HSE06 wasn't run in that cell, and its energies at those charges are given the same changes.", "As the Fermi level rises through the gap, the defect's charge goes from +1 to −1. (+1/−1) lies 0.68 eV above the valence-band top and 0.18 eV below the conduction-band bottom. It takes more than one electron at once (negative U), and there the charge 0 lies 0.12 eV higher.", "Counting from the valence-band top, the study from r²SCAN+rVV10's energies, in HSE06's gap of 0.83 eV on r²SCAN's structure, has (+1/−1) at 0.57 eV.", "At a charge of +1, it has 4 Ga at 2.18 Å, where Sb had 4 Ga at 2.57 Å. At a charge of −1, it has 3 Ga at 1.94 to 2.04 Å, where Sb had 4 Ga at 2.57 Å (of which 1 Ga is now 3.15 Å away), and lies 0.8 Å off the site, and one Ga atom has moved 1.2 Å towards the defect's site.", "The defect's own relaxation in HSE06 gained 0.02 eV at +1, 0.01 eV at 0, 0.01 eV at −1, 0.02 eV at −2 and 0.04 eV at −3.", "The following capture's numbers are only for information, and aren't settled, since one of its two states isn't counted as stable. At a charge of −1 the defect can capture a hole from the valence-band top, which frees 0.56 eV. The atoms then move, and give 0.70 eV to phonons, which is more than that, so it gives off no light. By the forces that set off that motion, the phonons' mean energy is 17 meV, and so the Huang–Rhys factor is 40. The two states' parabolas cross 0.01 eV up, which is the classical barrier to capture without light. Any error in HSE06's gap passes into these energies. This capture is at the level (0/−1), 0.56 eV above the valence-band top and 0.30 eV below the conduction-band bottom. That isn't among the levels above, since the state at a charge of 0 misses being stable by 0.12 eV where it comes nearest. In that state, with one unpaired electron and 45% of the atoms' spin on four Ga, it has 4 Ga at 2.15 Å, where Sb had 4 Ga at 2.57 Å.", "The remaining notes are on the crystal's structure and ground state.", "In r²SCAN+rVV10, a gap as narrow as this crystal's is often half the real one, or less."]}, "run_times": {"this_property": ["Our DFT code, r²SCAN single point, 2 runs (8 atoms): 6 s (54 k-points) and 8 s (256 k-points) on 4 vCPUs (AMD EPYC).", "Our DFT code, r²SCAN single point with band energies, 3 runs (8 atoms): from 4 s (5×5×5 k-mesh, bands at 4 k-points) to 14 s (128 k-points, bands at 48 k-points) on 4 vCPUs (AMD EPYC), summing to 25 s.", "Our DFT code, HSE06 single point with band energies (8 atoms, 5×5×5 k-mesh, bands at 1 k-point): 26 s on 16 vCPUs (AMD EPYC).", "Our DFT code, r²SCAN DFPT permittivity and Born charges with their ground state (8 atoms, 54 k-points): 3.7 min on 4 vCPUs (Intel Xeon Platinum 8259CL).", "Our DFT code, r²SCAN DFPT Γ-point phonons with their ground state (8 atoms, 54 k-points): 6.3 min on 4 vCPUs (AMD EPYC 9R45).", "pydefect, finite-size charge corrections, 24 runs: 1 to 3 s each on 4 vCPUs, summing to 55 s.", "Our DFT code, HSE06 single point of the perfect supercell for the step to the valence-band top (48 atoms, 1 k-point): 8 s on 16 vCPUs (Intel Xeon).", "Our DFT code, HSE06 single point with band edges, on the relaxed atoms, for the step to the valence-band top (8 atoms, 125 k-points): 7 s on 16 vCPUs (Intel Xeon).", "Our DFT code, HSE06 single point with band edges for the step to the valence-band top (8 atoms, 125 k-points): 10 s on 16 vCPUs (Intel Xeon).", "Its runs, timed or not, include those on the perfect crystal, and the semilocal search for the defect's structures."]}}